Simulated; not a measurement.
{"formula": "BaY6Si3B6O24F2", "space_group": "P3m1", "property": "piezoelectric response", "method": {"name": "r²SCAN, from the Berry phases and stresses of strained cells, the Born charges and the vibrations at Γ, at 0 K", "program": "dft", "known_error": "In our tests of r²SCAN on three crystals like wurtzite, d₃₃ was 2 to 20% from the measured one, and a soft crystal's coefficients, or those whose electrons' and atoms' parts largely cancel, can be much further off."}, "notes": ["The coefficients are the independent ones of one domain, in Voigt's notation, with x along a and y in the plane of a and b. e is for a held strain, and d for a free crystal. Both change sign in the inverted crystal.", "The remaining notes are on the crystal's structure and ground state.", "The gap in r²SCAN is typically 20 to 30% too narrow, by our tests."], "values": {"largest_longitudinal_e_C_per_m2": 0.6, "largest_longitudinal_d_pC_per_N": 3.5, "largest_shear_d_pC_per_N": 6.5, "size_of_hydrostatic_d_pC_per_N": 1.9, "largest_longitudinal_g_mV_m_per_N": 38.8, "largest_thickness_coupling_k2_percent": 1.9, "largest_shear_thickness_coupling_k2_percent": 2.2, "largest_clamped_film_e31f_C_per_m2": 0.26, "largest_harvesting_figure_GPa": 0.78, "e_C_per_m2": {"e15": -0.32, "e22": 0.05, "e31": 0.02, "e33": -0.6}, "d_pC_per_N": {"d15": -6.5, "d22": 0.5, "d31": 0.7, "d33": -3.4}, "elastic_constants_GPa": {"C11": 301, "C12": 107, "C13": 84.5, "C33": 215, "C44": 50.7, "C14": -7.4}}, "structure": {"cell": {"a": 10.644, "c": 4.687}, "sites": [["Ba", "1a", 0, 0, -0.0074], ["Y", "3d", 0.2151, 0.7849, 0.0511], ["Y", "3d", 0.7842, 0.2158, 0.0038], ["Si", "3d", 0.4927, 0.5073, 0.6022], ["B", "6e", 0.2505, 0.0002, 0.5223], ["O", "3d", 0.1105, 0.8895, 0.4007], ["O", "3d", 0.4262, 0.5738, 0.8221], ["O", "3d", 0.5694, 0.4306, 0.7713], ["O", "3d", 0.856, 0.144, 0.4076], ["O", "6e", 0.002, 0.263, 0.8243], ["O", "6e", 0.0261, 0.3922, 0.3806], ["F", "1b", "1/3", "2/3", 0.2585], ["F", "1c", "2/3", "1/3", 0.2064]], "relaxed_in": "r²SCAN", "starting_structure": "a calculated one from the Materials Project"}, "ground_state": {"method": "r²SCAN", "program": "dft", "energy_above_hull_meV_per_atom": 0, "magnetic_order": "none"}, "notes_on_the_results": {"notes": ["The longitudinal e is largest in size along c, at −0.60 C/m². Of that, −0.34 comes from the electrons with the atoms held, and −0.26 from the atoms' shifts, to which the vibration at 114 cm⁻¹ (50% Y and 35% O, by kinetic energy) gives −0.32.", "A plate's most nearly longitudinal thickness vibration has a coupling k² of up to 1.9%, with the plate's normal along c. Along it, the static permittivity with the cell held is 9.8, and the stiffness against stretching is 215 GPa. A shear thickness vibration's k² is up to 2.2%, with the normal along a. Its motion is along (x, y, z) = (0.00, 0.15, 0.99), with an e of 0.32 C/m² in size and a stiffness at zero field of 49.6 GPa. The static permittivity along that normal is 10.6.", "In a film that its substrate holds in the plane, the transverse coefficient e₃₁,f, which is the charge on its faces for a stretch in the plane, is up to 0.26 C/m² in size, with the film's normal along (x, y, z) = (0.00, −0.38, 0.92). With that normal, e₃₁,f is +0.26 C/m² for a stretch along (x, y, z) = (1.00, 0.00, 0.00), against +0.22 for one across that. Of the +0.26, +0.16 comes from the electrons with the atoms held, and +0.10 from the atoms' shifts, to which the vibration at 84 cm⁻¹ (83% Ba, by kinetic energy) gives +0.12. The harvesting figure e₃₁,f²/ε is up to 0.78 GPa, with the normal along (x, y, z) = (0.00, −0.31, 0.95), where the film's relative permittivity is 10.1.", "In size, the largest longitudinal d is 3.5 pC/N, along (x, y, z) = (0.00, −0.52, 0.85). The largest voltage coefficient g of a plate with electrodes on its faces, which is d over the free crystal's permittivity, both along its normal, is 38.8 mV m/N, along (x, y, z) = (0.00, −0.44, 0.90). The largest shear coefficient of any cut is 6.5 pC/N in size, with the field along a, and the shear in a plane that contains the field. The hydrostatic coefficient, which is the polarisation that an equal pressure on all sides gives, is 1.9 pC/N in size. For a field along the polar axis, in whichever sense gives the larger result, the least of the three principal strain coefficients is −0.7 pC/N. That is no further from zero than its error of 0.8 pC/N, so its sign isn't settled."]}, "run_times": {"this_property": ["r²SCAN DFPT Γ-point phonons, permittivity and Born charges with their ground state (42 atoms, 36 k-points, further k-points of its own for the field's response): 2.6 min on 16 vCPUs (AMD EPYC).", "r²SCAN single point with Berry-phase polarisation (42 atoms, 54 k-points): 25 s on 4 vCPUs (AMD EPYC).", "r²SCAN single point with Berry-phase polarisation, 4 runs (42 atoms, 54 k-points): 18 to 25 s each on 16 vCPUs (AMD EPYC), summing to 82 s.", "Together these used 66 vCPU-minutes."]}}